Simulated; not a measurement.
{"formula": "Ba6Au5Ge", "space_group": "Cmmm", "property": "optical response and colour of a metal", "method": {"name": "r²SCAN", "program": "dft", "known_error": "In our tests on 21 metals, its reflectance near 633 nm missed the measured one by 4 percentage points in the median, but by 19 to 28 in copper, TiN and AuAl₂, and in an earlier test by 38 in VN."}, "notes": ["The spectrum is that of independent particles, without local fields or spin–orbit coupling. The free electrons' damping isn't calculated, but taken as 0.1 eV. The transitions between bands are smeared by 0.1 eV, and their lifetimes, which would smooth peaks and dips, are left out.", "A reflectance is a flat surface's at normal incidence, and the colour is that of its mirror reflection in daylight. They and ε are means over polarisations. The film is free-standing and has that mean ε, and the sunlight is AM1.5G. The sphere is far smaller than the wavelength, and a value for a range is a mean over photon energy. The dip is the lowest clear local minimum from 390 to 750 nm, and its place is only rough.", "r²SCAN puts the filled d bands of Au too high, so any transitions from them begin too low, in a true metal by some tenths of an eV.", "The lowest plasmon is taken as the first energy at which ε₁ rises through zero with an ε₂ under 2, or under 5 if that zero is sharp. The strongest peak of energy loss can lie far higher. Over 8 eV ε₁ often grazes zero, so the plasmon can be many eV wide, and another zero could have counted. Its energy hasn't been tested against measurement."], "structure": {"cell": {"a": 5.639, "b": 16.917, "c": 8.067}, "sites": [["Ba", "4k", 0, 0, 0.2521], ["Ba", "8n", 0, 0.3352, 0.2528], ["Au", "2b", 0.5, 0, 0], ["Au", "4i", 0, 0.1666, 0], ["Au", "4j", 0, 0.1688, 0.5], ["Ge", "2c", 0.5, 0, 0.5]], "relaxed_in": "r²SCAN", "starting_structure": "a guess, made by putting other elements into another crystal's structure, and relaxing or resizing it with learned potentials"}, "values": {"unscreened_plasma_energy_of_free_electrons_eV": 2.59, "least_unscreened_plasma_energy_over_polarisations_eV": 2.19, "polarisation_of_plasmon_and_onset": "along a", "lowest_plasmon_eV": 8.88, "interband_onset_eV": null, "reflectance_percent": {"450 nm": 29, "550 nm": 39, "633 nm": 54, "650 nm": 56}, "permittivity_at_633_nm": {"ε1": -4.6, "ε2": 7.0}, "dip_in_reflectance": {"wavelength_nm": 420, "reflectance_percent": 25}, "interband_ε2": {"0.5 eV": 37, "0.75 eV": 33, "1 eV": 38, "1.25 eV": 19, "1.5 eV": 13, "2 eV": 6.6, "3 eV": 5.1, "5 eV": 5.5}, "plasmonic_quality_−ε1/ε2_at_633_nm": 0.65, "colour_CIELAB": {"L*": 70, "a*": 11, "b*": 16, "C*": 20}, "sunlight_absorbed_by_an_opaque_piece_percent": 46, "daylight_through_a_10_nm_film_percent": 58, "width_of_hyperbolic_range_eV": 0.0, "absorption_of_a_small_sphere_in_water_um2_per_um3": {"400 to 700 nm": 32, "700 to 1350 nm": 8.0}, "mean_interband_ε2_from_800_to_2500_nm": 27}, "ground_state": {"method": "r²SCAN", "program": "dft", "energy_above_hull_meV_per_atom": 42, "magnetic_order": "none"}, "notes_on_the_results": {"notes": ["The free electrons' plasma energy is 2.59 eV (2.9 along a, 2.2 along b and 2.7 along c). The plasmon is given for light polarised along a, where the crystal conducts best. That polarisation's ε₁ first rises through zero at 2.34 eV, but with an ε₂ of 4.3 that is too damped to count as a plasmon. With such a loss a zero counts only if its width is under a fifth of its energy, and this one's width is 0.64 eV. The lowest zero that is sharp, or has little loss, is the plasmon at 8.88 eV.", "Up to 8 eV, the mean ε₂ of the transitions between bands has a local peak of 7.2 at 3.6 eV. For light polarised along a, the ε₂ of the transitions between bands is already over 1 at 0.3 eV, the lowest energy that is looked at, so no onset is given. A clear window, in which it stays under 1 just above the plasmon, is looked for only where the plasmon lies under 5 eV.", "At 633 nm, depending on the polarisation, it reflects 51% along a, 53% along b and 59% along c, a contrast of 8 points.", "Between 0.5 and 5 eV, a small sphere of it in water absorbs with its most prominent peak at 2.22 eV, where its cross-section for each volume is 43 μm² per μm³ and ε is −2.4 + 5.1i for the polarisation that absorbs most. By 5 eV that cross-section has risen further, to 75. The sphere's plasmon needs ε₁ near −3.5 and a small ε₂.", "From 6.04 eV to 6.50 eV, ε₁ is negative for one polarisation and positive for another, and that is the widest of several such stretches. But to count as hyperbolic it has to be larger in size than ε₂ in both, and no such range is 0.05 eV wide. Within that stretch it comes nearest at 6.40 eV, where ε is 0.16 + 4.0i along a, −0.48 + 3.7i along b and −0.36 + 4.0i along c."]}, "run_times": {"this_property": ["r²SCAN single point with independent-particle optics (12 atoms, 160 k-points, 80-point k-mesh for the optics, 220 bands, k·p interpolation between the k-points): 3.0 min on 4 vCPUs (Intel Xeon)."]}}